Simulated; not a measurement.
{"formula": "BiTeCl", "space_group": "P6_3mc", "property": "Seebeck coefficient against doping and temperature", "of": {"carriers": "holes"}, "method": {"name": "Boltzmann equation at a constant relaxation time, on r²SCAN's bands with spin–orbit coupling and without rVV10", "program": "The DFT code and BoltzTraP2 26.3.1", "known_error": "In our tests on 18 doped crystals with gaps under 1 eV in r²SCAN, it missed 76 measured coefficients by 24 μV/K in the median, and nine in ten by under 100. Our checks add no k-points between the lines that a note describes, so a value can occasionally be off by several times what they show, above all where many bands cross near an edge, as in a supercell."}, "notes": ["Each mass is that of one parabolic band with as many holes and the same conductivity or Seebeck coefficient. Those are of the holes alone, and count the undoped crystal's own among them.", "The values without an axis are for grains of all orientations side by side.", "While one sign of carrier conducts, the coefficient depends on how the relaxation time changes with energy, and not on its length. The second set of values has scattering in proportion to the density of states, which in doped crystals missed measurements by more, nearly always falling short, and sometimes had the wrong sign.", "Doping only moves the Fermi level in the static crystal's bands, which is crude at 10²¹ per cm³. Phonon drag and polarons are left out, and whether the crystal can be so doped or so heated isn't calculated.", "The remaining notes are on the crystal's structure and ground state.", "Without spin–orbit coupling, the gap in r²SCAN+rVV10 of a compound of Pb, Bi or Po can be far wider than the real one, as it is in PbTe and Bi₂Te₃.", "With spin–orbit coupling a gap in r²SCAN+rVV10 is usually too narrow, so it needn't be nearer the real one than the gap without."], "caution": "Some of these results are doubtful; see the notes after them.", "values": {"net_doping_per_cm3": [1e+18, 1e+19, 1e+20, 1e+21], "seebeck_coefficient_microvolt_per_K": {"300 K": [398, 203, 70, 36], "600 K": [484, 303, 144, 70], "900 K": [-3, 358, 208, 103]}, "seebeck_coefficient_with_scattering_by_density_of_states_microvolt_per_K": {"300 K": [371, 174, 6, 9], "600 K": [408, 238, 57, 10], "900 K": [-205, 241, 106, 14]}, "seebeck_coefficient_by_axis_microvolt_per_K": {"a": {"300 K": [395, 201, 69, 39], "600 K": [480, 303, 148, 79], "900 K": [-80, 358, 219, 115]}, "c": {"300 K": [403, 208, 72, null], "600 K": [494, 302, 134, 32], "900 K": [372, 358, 180, 49]}}, "conductivity_over_relaxation_time_1e18_per_ohm_m_s": {"300 K": [0.053, 0.51, 3.6, 18], "600 K": [0.041, 0.39, 3.2, 18], "900 K": [0.096, 0.32, 2.7, 18]}, "conductivity_over_relaxation_time_by_axis_1e18_per_ohm_m_s": {"a": {"300 K": [0.056, 0.53, 3.7, 22], "600 K": [0.043, 0.41, 3.3, 22], "900 K": [0.12, 0.34, 2.9, 22]}, "c": {"300 K": [0.047, 0.45, 3.4, 8.9], "600 K": [0.037, 0.36, 2.9, 10], "900 K": [0.049, 0.27, 2.3, 9.8]}}, "undoped_seebeck_coefficient_microvolt_per_K": {"300 K": -393, "600 K": -279, "900 K": -223}, "undoped_seebeck_coefficient_with_scattering_by_density_of_states_microvolt_per_K": {"300 K": -774, "600 K": -434, "900 K": -312}, "undoped_seebeck_coefficient_by_axis_microvolt_per_K": {"a": {"300 K": -525, "600 K": -359, "900 K": -281}, "c": {"300 K": 343, "600 K": 255, "900 K": 228}}, "undoped_conductivity_over_relaxation_time_1e18_per_ohm_m_s": {"300 K": 9.8e-06, "600 K": 0.0087, "900 K": 0.11}, "undoped_conductivity_over_relaxation_time_by_axis_1e18_per_ohm_m_s": {"a": {"300 K": 1.2e-05, "600 K": 0.011, "900 K": 0.14}, "c": {"300 K": 4.5e-06, "600 K": 0.0034, "900 K": 0.037}}, "undoped_carriers_of_each_sign_per_cm3": {"300 K": 60000000000000.0, "600 K": 6e+16, "900 K": 9e+17}, "fermi_level_below_the_valence_band_top_eV": {"300 K": [-0.07, 0.0, 0.13, 0.37], "600 K": [-0.19, -0.06, 0.09, 0.36], "900 K": [-0.31, -0.16, 0.04, 0.34]}, "conductivity_mass_in_electron_masses": {"300 K": [0.53, 0.56, 0.78, 1.6], "600 K": [0.7, 0.72, 0.89, 1.5], "900 K": [0.9, 0.91, 1.0, 1.6]}, "seebeck_mass_in_electron_masses": {"300 K": [0.47, 0.46, 0.52, 1.2], "600 K": [0.51, 0.52, 0.62, 1.2], "900 K": [null, 0.65, 0.74, 1.2]}, "highest_power_factor_over_relaxation_time_1e10_W_per_m_K2_s": {"300 K": 2.4, "600 K": 9.0, "900 K": 19}, "doping_at_that_power_factor_per_cm3": {"300 K": 3e+20, "600 K": 1e+21, "900 K": 1e+21}, "seebeck_coefficient_at_that_power_factor_microvolt_per_K": {"300 K": 57, "600 K": 70, "900 K": 103}, "with_a_coefficient_of_at_least_100_microvolt_per_K": {"highest_power_factor_over_relaxation_time_1e10_W_per_m_K2_s": {"300 K": 2.2, "600 K": 7.6}, "doping_at_that_power_factor_per_cm3": {"300 K": 2e+19, "600 K": 3e+20}, "seebeck_coefficient_at_that_power_factor_microvolt_per_K": {"300 K": 167, "600 K": 100}}, "gap_of_these_bands_eV": 0.61}, "structure": {"cell": {"a": 4.257, "c": 12.628}, "sites": [["Bi", "2b", "1/3", "2/3", 0], ["Te", "2b", "1/3", "2/3", 0.3619], ["Cl", "2a", 0, 0, 0.1324]], "relaxed_in": "r²SCAN+rVV10", "starting_structure": "a calculated one from the Materials Project"}, "ground_state": {"method": "r²SCAN+rVV10", "program": "dft", "energy_above_hull_meV_per_atom": 0, "magnetic_order": "none"}, "notes_on_the_results": {"notes": ["The undoped crystal's own electrons and holes change the coefficient by 10 μV/K or more up to 10¹⁸ per cm³ at 600 K and up to 10¹⁹ at 900 K, and the second set's often at heavier doping and lower temperature too. Those values, of which some even have their sign reversed, hang on the gap, and on giving electrons and holes the same relaxation time. r²SCAN usually makes a gap too narrow. HSE06 gives these bands a gap of 0.78 eV.", "The bands have a gap of 0.61 eV, against a gap of 1.54 eV without spin–orbit coupling.", "The sums count the calculated bands' states within 1.2 eV of the band edges, with BoltzTraP2's limit on the Fermi function's argument (fd._FD_XMAX) set to 60. For the second set, our script finds the mean squared velocity at each energy in bins of 0.005 meV, on up to eight randomly shifted k-meshes.", "BoltzTraP2 interpolated the bands from 193 k-points that symmetry leaves distinct, and misses further points near the edges by about 2 meV. The crystal's lattice planes lie up to 12.6 Å apart, so each k-point near a band edge was put on a line of 12 across the zone, at right angles to those planes. As a check, the sums were repeated with lines of half as many, and with a Fourier series that is smoother from one line to the next, each time with other random shifts. That changes the given tables of Seebeck coefficients and conductivities by 5% or less, with a coefficient's size taken as at least 86 μV/K and at most 500. Any that it changes by over 5%, or doesn't give, is null, as is an axis's coefficient wherever its conductivity is. So is any mass or power factor that rests on one, or itself changes by over 10%, or whose best doping isn't settled. A Seebeck mass is also null where the coefficient is under 10 μV/K in size.", "The undoped values hang on the gap, and the coefficient above all on the assumption that electrons and holes have the same relaxation time. At 300 and 600 K they hold only for a perfect crystal, since a real one's defects can outnumber so few carriers.", "The highest power factor is sought among the dopings of 10¹⁷ to 10²¹ per cm³ that give the coefficient the carriers' own sign, and leave the Fermi level within 0.5 eV of the gap. At 600 and 900 K it is still rising at one of those limits. At 300 and 600 K its coefficient is under 100 μV/K in size, so the carriers' own conduction of heat would leave a poor thermoelectric."]}, "run_times": {"this_property": ["r²SCAN single point, 2 runs (6 atoms): 6 s (54 k-points) and 10 s (243 k-points) on 4 vCPUs (AMD EPYC).", "r²SCAN single point with band energies, 4 runs (6 atoms, 54 k-points): from 7 s (bands at 3 k-points) to 11 s (bands at 48 k-points) on 4 vCPUs (AMD EPYC), summing to 36 s.", "r²SCAN+SOC single point with band energies, 3 runs (6 atoms, 54 k-points): from 21 s (bands at 24 k-points) to 24 s (bands at 26 k-points) on 4 vCPUs (AMD EPYC), summing to 68 s.", "r²SCAN+SOC single point with band energies (6 atoms, 54 k-points, bands at 54 k-points): 16 s on 16 vCPUs (AMD EPYC).", "r²SCAN+SOC single point with band energies (6 atoms, 54 k-points, bands at 95 k-points): 65 s on 4 vCPUs (Intel Xeon).", "BoltzTraP2, band interpolation and Boltzmann transport, 3 runs (6 atoms, 12 bands): from 30 s to 42 s (both of those: 193 irreducible k-points) on 4 vCPUs (AMD EPYC), summing to 1.8 min.", "Together these used 24 vCPU-minutes."]}}